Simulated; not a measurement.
{"formula": "CaPtAu2", "space_group": "P4/mmm", "property": "band gap", "method": {"name": "HSE06, without phonons or spin–orbit coupling, but for the values that name the coupling", "program": "dft", "known_error": "In our tests HSE06 closed several narrow gaps, of up to 0.3 eV, and an optical one of 0.75 eV. A zero can also be false where the real crystal has a lower symmetry."}, "values": {"band_gap_eV": 0.0, "band_gap_with_spin_orbit_eV": 0.0}, "structure": {"cell": {"a": 4.202, "c": 4.14}, "sites": [["Ca", "1a", 0, 0, 0], ["Pt", "1c", 0.5, 0.5, 0], ["Au", "2e", 0, 0.5, 0.5]], "relaxed_in": "r²SCAN", "starting_structure": "a calculated one from the Alexandria database"}, "ground_state": {"method": "r²SCAN", "program": "dft", "energy_above_hull_meV_per_atom": 99, "band_gap_eV": 0.0, "band_gap_with_spin_orbit_eV": 0.0, "magnetic_order": "none"}, "notes_on_the_results": {"notes": ["When HSE06 is made self-consistent with spin–orbit coupling, there is still no gap."]}, "run_times": {"this_property": ["HSE06 single point with band energies (4 atoms, 250 k-points, bands at 3 k-points): 12 s on 16 vCPUs (AMD EPYC).", "r²SCAN+SOC single point with band energies (4 atoms, 360 k-points, with a search for the band edges over many further k-points): 8 s on 16 vCPUs (Intel Xeon).", "HSE06+SOC single point with band energies (4 atoms, 250 k-points, bands at 2 k-points): 72 s on 16 vCPUs (AMD EPYC).", "Together these used 25 vCPU-minutes."]}}